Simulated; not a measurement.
{"material": "amorphous SiO₂/largely crystalline HfO₂ with an oxide layer of 75% Be and 25% Ti", "family": "dipole layers between amorphous silica and largely crystalline hafnia", "design": {"dopant": "Ti", "codopant": "Be", "share": 75}, "added_cations_1e14_per_cm2": {"Be": 5.44, "Ti": 1.81}, "method": "Learned potentials made this structure. NEP89 quenched the two films, and PET-MAD relaxed them, and then, with every mass set to 25 u, melted the middle of the stack at 5000 K, held it at 3200 K for 4.5 ps, cooled it to 1400 K in 9 ps and then to 100 K, and relaxed it. r²SCAN at 500 eV (PAW, Γ point, dipole correction) then relaxed it for up to 12 steps, towards 0.12 eV/Å. Atoms tagged 0 stayed where the potentials put them, and those tagged 2 moved as one body. The undoped stacks' and crystalline oxides' values were calculated beforehand in the DFT code, with the same PAW files. A threshold shift is the vacuum step of a blank, which is the same stack with a layer of HfO₂, less this stack's.", "check_against_measurements": "This method missed its check: for six elements, differences between mean shifts were 0.32 V off, where 0.25 was allowed and predicting no change gives 0.44. That supports a large change's direction, and not its size. The other quantities are unchecked. No measured shift was compared for Be. Measured with Ti alone, in other stacks: about +0.25 V for 1 nm of its oxide (Maeng et al., Applied Physics Letters 96, 082905, 2010).", "limits": "There is no silicon channel, gate metal or fixed charge, and the layer was put at the interface by hand. The potentials have no explicit long-range electrostatics. PET-MAD's energies favour large dipoles more than r²SCAN's do, so it probably exaggerates differences between layers. The slab's free faces can set its gap. The melt's height is fixed by an assumed volume for each oxide, which the added thickness mostly repeats.", "note": "This is one small glass. Its step scatters from glass to glass by 0.6 to 1.2 V, depending on the layer, so only the mean of many is a prediction. A state's shares are as the DFT code divides it among the atoms, and another division would give other shares.", "zero_of_the_shifts": "The blank only adds HfO₂ to HfO₂, which should shift nothing, yet its vacuum step lies 0.26 ± 0.05 V from that of the stack with no layer, for an unknown cause. So the zero of these shifts is unsure by about that much, and those from the blank were mostly more negative than the measured ones.", "threshold_shift_of_all_cells_V": {"mean": 0.125, "standard_error": 0.074, "cells": 128, "mean_from_the_stack_with_no_layer": 0.389}, "r2SCAN": {"vacuum_step_hafnia_less_silica_eV": -2.396, "slab_gap_eV": 2.417, "highest_filled_state_shares": {"O": 0.94, "Si": 0.05, "Hf": 0.0, "Be": 0.02, "Ti": 0.0}, "lowest_empty_state_shares": {"O": 0.25, "Si": 0.0, "Hf": 0.11, "Be": 0.01, "Ti": 0.62}, "threshold_shift_V": 0.605, "largest_force_left_eV_per_angstrom": 0.106, "dopants": {"Be": {"effective_coordination_number": 3.02, "oxygen_bond_angstrom": 1.563, "share_of_its_oxygens_on_Si": 0.57, "share_of_its_oxygens_on_Hf": 0.29}, "Ti": {"effective_coordination_number": 3.84, "oxygen_bond_angstrom": 1.828, "share_of_its_oxygens_on_Si": 0.25, "share_of_its_oxygens_on_Hf": 0.62}}, "Si_O_Si_bridges": 41, "oxygens_on_one_Si": 13, "O_O_bonds": 0}, "structure_from_the_learned_potentials": {"cell_angstrom": [10.5, 10.5, 28.0], "elements": "O O Si O Si O Si O O O O Si O Si O O Si O O O O O O Si O O O O Si O O O Si Si Si O O Si O O Si O Si O O Si Si O O Si O Si Si O Si Si O O O O O O O O O O O Si O O Si Si Hf O O Hf O Hf Hf O O O O O O Hf O Hf O O O O O Hf Hf O Hf Hf O O Hf Hf O O Hf Hf Hf O O Hf O Hf O O O O O O Hf Hf O O O Hf O Hf O O O O O O O O O O O O Hf O O O Hf Hf O Be O O Ti Ti O O Be Be Be O Be O O Be O O", "tags": "111000110001001010101111110011110111101001001100010100001011100110110101222222112212222211212222122111211211212111222212121211211121111121121121111111111111111111", "positions_angstrom": [[7.451, 2.718, 10.352], [3.33, 5.731, 10.01], [0.263, 5.71, 12.012], [10.055, 2.446, 9.024], [4.059, 4.326, 6.074], [10.076, 6.903, 7.866], [9.667, 7.449, 15.83], [7.983, 1.3, 12.445], [9.13, 8.247, 5.987], [6.52, 6.773, 7.829], [8.006, 0.011, 5.919], [4.547, 9.172, 10.763], [5.602, 4.932, 6.008], [1.937, 6.441, 5.766], [1.236, 7.257, 9.74], [5.473, 0.71, 6.656], [6.132, 5.276, 11.861], [7.048, 4.171, 8.061], [7.208, 6.496, 11.954], [9.766, 10.467, 7.772], [9.028, 0.332, 10.21], [5.645, 8.221, 10.004], [3.208, 8.396, 10.95], [4.09, 1.488, 9.282], [5.306, 2.474, 8.872], [9.775, 6.996, 11.814], [3.003, 5.303, 5.228], [2.064, 6.485, 7.391], [8.78, 0.031, 11.764], [8.043, 4.245, 15.54], [1.435, 4.085, 8.97], [10.313, 6.401, 16.939], [3.913, 1.186, 6.5], [8.308, 7.521, 11.37], [6.421, 3.529, 9.386], [5.022, 9.784, 12.225], [1.857, 6.145, 11.942], [9.46, 9.825, 6.282], [5.933, 4.764, 10.301], [7.665, 1.368, 8.114], [1.809, 9.397, 6.023], [8.132, 7.641, 9.742], [6.841, 5.403, 7.005], [6.835, 9.361, 8.032], [8.103, 9.057, 11.942], [0.4, 3.398, 10.05], [6.793, 7.977, 8.888], [0.389, 10.054, 5.498], [3.007, 0.001, 5.791], [4.743, 0.737, 12.873], [3.948, 2.685, 5.782], [2.673, 5.057, 8.766], [1.074, 7.456, 8.226], [0.328, 6.162, 5.461], [9.141, 1.09, 8.788], [9.542, 6.713, 6.339], [3.136, 1.178, 12.67], [3.537, 4.511, 7.554], [4.475, 0.036, 9.822], [5.506, 1.86, 11.965], [10.245, 4.658, 10.813], [3.166, 1.264, 7.946], [1.465, 8.93, 7.586], [1.043, 2.51, 11.301], [10.414, 7.904, 14.5], [2.218, 7.992, 5.261], [10.18, 10.402, 12.599], [6.998, 2.483, 11.902], [8.254, 5.712, 6.226], [3.288, 2.407, 10.309], [6.946, 0.243, 7.162], [2.622, 2.437, 11.763], [9.764, 8.752, 22.335], [2.76, 2.254, 20.766], [8.009, 4.658, 22.761], [8.012, 0.844, 21.246], [9.758, 2.256, 20.763], [4.511, 0.844, 21.249], [4.34, 5.303, 16.803], [7.94, 1.096, 18.989], [2.76, 7.502, 20.75], [1.012, 9.896, 22.767], [8.066, 6.314, 18.944], [8.015, 9.9, 22.767], [9.762, 4.975, 20.947], [6.262, 8.753, 22.339], [6.26, 10.229, 20.957], [1.013, 6.09, 21.229], [9.81, 1.03, 17.178], [5.876, 4.197, 17.647], [4.508, 9.9, 22.772], [0.98, 8.849, 18.829], [9.767, 7.502, 20.747], [2.762, 3.508, 22.348], [6.261, 3.511, 22.343], [8.009, 2.214, 22.719], [2.63, 2.363, 18.737], [9.76, 3.509, 22.345], [9.763, 10.229, 20.951], [5.934, 6.669, 17.027], [4.345, 10.434, 17.468], [7.558, 5.372, 17.142], [4.513, 2.212, 22.723], [0.964, 3.599, 19.11], [6.175, 7.916, 18.616], [1.012, 0.843, 21.245], [9.802, 2.432, 18.677], [1.013, 6.303, 19.14], [1.011, 7.454, 22.705], [9.797, 7.673, 18.681], [1.012, 4.652, 22.763], [1.197, 4.973, 17.607], [0.076, 4.943, 13.415], [2.804, 9.14, 17.05], [6.262, 4.976, 20.941], [8.014, 7.46, 22.701], [6.257, 2.255, 20.762], [2.763, 4.973, 20.949], [2.808, 7.73, 18.635], [8.012, 6.093, 21.227], [3.981, 4.576, 15.095], [4.513, 4.657, 22.763], [3.03, 3.98, 17.69], [2.761, 8.751, 22.337], [2.614, 1.143, 17.165], [8.154, 10.219, 17.017], [1.007, 2.209, 22.72], [4.457, 6.459, 19.096], [8.102, 8.845, 18.646], [5.232, 1.686, 16.881], [6.264, 7.506, 20.748], [4.476, 9.013, 18.955], [1.001, 1.035, 19.098], [0.949, 0.227, 15.212], [9.905, 8.843, 16.841], [8.176, 3.56, 18.249], [4.515, 7.459, 22.701], [5.239, 0.875, 14.398], [6.405, 2.386, 18.413], [2.761, 10.227, 20.954], [2.631, 6.418, 17.067], [4.483, 1.291, 19.126], [4.512, 6.092, 21.228], [1.087, 10.295, 17.325], [8.154, 7.009, 15.943], [3.308, 5.327, 11.903], [10.02, 2.382, 14.418], [1.782, 3.031, 14.573], [8.955, 2.792, 15.816], [10.152, 9.75, 14.262], [7.468, 1.607, 16.222], [6.186, 9.592, 17.148], [0.984, 1.744, 14.788], [0.445, 3.636, 13.969], [5.986, 1.469, 15.553], [6.886, 3.952, 12.593], [3.065, 3.822, 14.138], [4.713, 5.726, 12.394], [3.046, 3.813, 12.528], [2.404, 7.131, 10.728], [8.583, 10.017, 15.033], [10.367, 3.555, 16.884]]}, "structure_after_r2SCAN": {"cell_angstrom": [10.5, 10.5, 28.0], "elements": "O O Si O Si O Si O O O O Si O Si O O Si O O O O O O Si O O O O Si O O O Si Si Si O O Si O O Si O Si O O Si Si O O Si O Si Si O Si Si O O O O O O O O O O O Si O O Si Si Hf O O Hf O Hf Hf O O O O O O Hf O Hf O O O O O Hf Hf O Hf Hf O O Hf Hf O O Hf Hf Hf O O Hf O Hf O O O O O O Hf Hf O O O Hf O Hf O O O O O O O O O O O O Hf O O O Hf Hf O Be O O Ti Ti O O Be Be Be O Be O O Be O O", "tags": "111000110001001010101111110011110111101001001100010100001011100110110101222222112212222211212222122111211211212111222212121211211121111121121121111111111111111111", "positions_angstrom": [[7.36, 2.667, 10.366], [3.326, 5.816, 9.928], [0.227, 5.698, 11.978], [10.055, 2.446, 9.024], [4.059, 4.326, 6.074], [10.076, 6.903, 7.866], [9.092, 7.358, 15.856], [7.877, 1.227, 12.413], [9.13, 8.247, 5.987], [6.52, 6.773, 7.829], [8.006, 0.011, 5.919], [4.527, 9.17, 10.768], [5.602, 4.932, 6.008], [1.937, 6.441, 5.766], [1.225, 7.272, 9.744], [5.473, 0.71, 6.656], [6.102, 5.232, 11.868], [7.048, 4.171, 8.061], [7.176, 6.458, 11.956], [9.766, 10.467, 7.772], [9.019, 0.312, 10.201], [5.652, 8.248, 10.012], [3.207, 8.364, 10.967], [4.059, 1.502, 9.29], [5.273, 2.478, 8.861], [9.755, 7.004, 11.824], [3.003, 5.303, 5.228], [2.064, 6.485, 7.391], [8.709, -0.002, 11.733], [7.535, 4.274, 15.576], [1.421, 4.129, 8.952], [9.518, 6.235, 17.024], [3.913, 1.186, 6.5], [8.275, 7.478, 11.358], [6.391, 3.525, 9.374], [4.972, 9.772, 12.252], [1.835, 6.087, 11.936], [9.46, 9.825, 6.282], [5.903, 4.748, 10.306], [7.665, 1.368, 8.114], [1.809, 9.397, 6.023], [8.124, 7.61, 9.74], [6.841, 5.403, 7.005], [6.835, 9.361, 8.032], [8.062, 9.013, 11.938], [0.375, 3.442, 10.007], [6.793, 7.977, 8.888], [0.389, 10.054, 5.498], [3.007, 0.001, 5.791], [4.558, 0.697, 12.884], [3.948, 2.685, 5.782], [2.654, 5.112, 8.716], [1.074, 7.456, 8.226], [0.328, 6.162, 5.461], [9.141, 1.09, 8.788], [9.542, 6.713, 6.339], [2.978, 1.094, 12.558], [3.537, 4.511, 7.554], [4.447, 0.06, 9.863], [5.403, 1.857, 12.101], [10.194, 4.696, 10.756], [3.166, 1.264, 7.946], [1.465, 8.93, 7.586], [0.968, 2.535, 11.262], [10.002, 7.648, 14.583], [2.218, 7.992, 5.261], [10.084, 10.359, 12.624], [6.903, 2.434, 11.911], [8.254, 5.712, 6.226], [3.263, 2.444, 10.313], [6.946, 0.243, 7.162], [2.527, 2.418, 11.733], [9.102, 8.838, 22.382], [2.099, 2.34, 20.813], [7.348, 4.744, 22.809], [7.351, 0.93, 21.294], [9.097, 2.343, 20.81], [3.85, 0.93, 21.297], [3.706, 5.339, 16.893], [7.304, 1.262, 19.151], [2.099, 7.588, 20.797], [0.35, 9.982, 22.814], [7.369, 6.401, 18.992], [7.354, 9.987, 22.815], [9.101, 5.061, 20.994], [5.601, 8.839, 22.386], [5.599, 10.315, 21.005], [0.352, 6.176, 21.277], [9.13, 0.836, 17.272], [5.27, 4.26, 17.724], [3.847, 9.986, 22.82], [0.356, 8.875, 18.87], [9.106, 7.589, 20.794], [2.101, 3.594, 22.395], [5.6, 3.597, 22.39], [7.348, 2.301, 22.766], [1.98, 2.374, 18.775], [9.099, 3.595, 22.392], [9.102, 10.315, 20.998], [5.313, 6.688, 17.057], [3.813, 10.462, 17.489], [6.968, 5.404, 17.155], [3.852, 2.299, 22.77], [0.283, 3.609, 19.164], [5.614, 7.961, 18.601], [0.351, 0.929, 21.292], [9.122, 2.365, 18.681], [0.355, 6.338, 19.189], [0.35, 7.54, 22.753], [9.163, 7.706, 18.712], [0.351, 4.738, 22.81], [0.54, 4.949, 17.693], [-0.021, 4.901, 13.359], [2.235, 9.155, 17.106], [5.6, 5.062, 20.989], [7.353, 7.546, 22.748], [5.596, 2.341, 20.81], [2.102, 5.059, 20.996], [2.191, 7.767, 18.664], [7.351, 6.179, 21.275], [3.426, 4.542, 15.207], [3.852, 4.743, 22.811], [2.401, 4.009, 17.787], [2.1, 8.837, 22.385], [2.057, 1.152, 17.206], [7.589, 10.05, 16.69], [0.346, 2.296, 22.767], [3.801, 6.494, 19.137], [7.529, 8.918, 18.566], [4.949, 1.646, 16.988], [5.602, 7.592, 20.796], [3.909, 9.066, 18.972], [0.372, 1.065, 19.125], [0.405, 0.148, 15.254], [9.41, 8.736, 16.825], [7.578, 3.62, 18.261], [3.854, 7.545, 22.748], [4.783, 0.82, 14.479], [5.777, 2.51, 18.613], [2.1, 10.313, 21.001], [1.952, 6.425, 17.13], [3.847, 1.366, 19.163], [3.851, 6.178, 21.276], [0.506, 10.295, 17.356], [7.521, 7.137, 15.979], [3.24, 5.272, 12.101], [9.599, 2.42, 14.349], [1.426, 2.8, 14.459], [8.45, 2.785, 15.692], [9.853, 9.502, 14.184], [7.109, 1.446, 15.852], [5.598, 9.53, 17.075], [0.492, 1.622, 14.698], [0.155, 3.543, 13.871], [5.567, 1.451, 15.571], [6.86, 3.91, 12.598], [2.687, 3.678, 14.186], [4.682, 5.638, 12.441], [2.924, 3.742, 12.609], [2.446, 7.074, 10.672], [8.222, 9.75, 14.823], [9.83, 3.388, 16.892]]}, "run_times": ["melt and quench of 2 cells with the learned potential PET-MAD, 64 runs (162 atoms): 3,351 to 7,059 s each on 4 vCPUs (AMD EPYC).", "r²SCAN relaxation, 128 runs (162 atoms): 124 to 1,234 s each on 16 vCPUs (AMD EPYC, Intel Xeon).", "HSE06 single point, 4 runs (162 atoms): 381 to 1,154 s each on 16 vCPUs (AMD EPYC, Intel Xeon)."]}